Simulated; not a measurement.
{"series": "Y on Si's site in Si, at each charge, as a scatterer of heat", "what_changes": "the charge", "about": "These values are gathered from the members' own records, and the series may have further members that aren't given here. A pair of members is compared in the methods that have both. The methods disagree on it if two put it in opposite orders, each by more than any stated margin, and it's otherwise too close to tell if one is within that margin. Signs are counted likewise. A percentage is null where the mean size is within the margin. Agreement between methods doesn't show that they're right.", "quantities": [{"quantity": "the thermal resistivity that 1e20 defects per cm³ add at 300 K, in m K/kW", "methods_and_checks": ["Each value is from VASP's force constants in that method, our T-matrix for one defect, and phono3py's Boltzmann equation, with our own sum over the three lowest branches. HSE06 and PBEsol take part of their force constants from r²SCAN, so the three aren't independent. Scattering by free carriers is left out, and for dopants that give them the measured added resistivity is typically four times r²SCAN's. For other impurities r²SCAN's is typically off by a factor of 1.6, either way. Both missed our pass mark of 1.5. Defects nearly always lower the conductivity, so the tally of signs says little here."], "members": [{"member": "a charge of +1", "note": "It's rough in r²SCAN and HSE06, for a reason that its own record gives. In r²SCAN the guest has moved 0.9 Å off the site of the Si that it replaces, so it isn't a plain substitution.", "r²SCAN": 13.6, "HSE06": 13.1}, {"member": "a charge of −1", "note": "It's rough in r²SCAN and HSE06, for a reason that its own record gives. In r²SCAN the guest has moved 0.8 Å off the site of the Si that it replaces, so it isn't a plain substitution.", "r²SCAN": 19.3, "HSE06": 18.1}], "agreement": {"HSE06 against r²SCAN": {"on_each_member's_sign": {"agree": 2, "disagree": 0}, "on_each_pair's_order": {"agree": 1, "disagree": 0}, "mean_difference": -0.85, "mean_absolute_difference_as_percent_of_the_mean_size": 5.2, "mean_absolute_difference_in_changes_between_members_as_percent_of_their_mean_size": 12.3}}}, {"quantity": "the fall in the conductivity, as a mean over directions, at 300 K with 1e20 defects per cm³, in per cent", "methods_and_checks": ["Each value is from VASP's force constants in that method, our T-matrix for one defect, and phono3py's Boltzmann equation, with our own sum over the three lowest branches. HSE06 and PBEsol take part of their force constants from r²SCAN, so the three aren't independent. Scattering by free carriers is left out, and for dopants that give them the measured added resistivity is typically four times r²SCAN's. For other impurities r²SCAN's is typically off by a factor of 1.6, either way. Both missed our pass mark of 1.5. Defects nearly always lower the conductivity, so the tally of signs says little here."], "members": [{"member": "a charge of +1", "note": "It's rough in r²SCAN and HSE06, for a reason that its own record gives. In r²SCAN the guest has moved 0.9 Å off the site of the Si that it replaces, so it isn't a plain substitution.", "r²SCAN": 68.3, "HSE06": 68.8}, {"member": "a charge of −1", "note": "It's rough in r²SCAN and HSE06, for a reason that its own record gives. In r²SCAN the guest has moved 0.8 Å off the site of the Si that it replaces, so it isn't a plain substitution.", "r²SCAN": 75.4, "HSE06": 75.2}], "agreement": {"margin": 1.0, "HSE06 against r²SCAN": {"on_each_member's_sign": {"agree": 2, "disagree": 0}, "on_each_pair's_order": {"agree": 1, "disagree": 0}, "mean_difference": 0.15, "mean_absolute_difference_as_percent_of_the_mean_size": 0.5, "mean_absolute_difference_in_changes_between_members_as_percent_of_their_mean_size": 9.9}}}, {"quantity": "the guest's mean stiffness against being moved alone, as a change in per cent from that of the atom that it replaces", "methods_and_checks": ["Each value is from VASP's force constants in that method, our T-matrix for one defect, and phono3py's Boltzmann equation, with our own sum over the three lowest branches. HSE06 and PBEsol take part of their force constants from r²SCAN, so the three aren't independent. Scattering by free carriers is left out, and for dopants that give them the measured added resistivity is typically four times r²SCAN's. For other impurities r²SCAN's is typically off by a factor of 1.6, either way. Both missed our pass mark of 1.5."], "members": [{"member": "a charge of +1", "note": "It's rough in r²SCAN and HSE06, for a reason that its own record gives. In r²SCAN the guest has moved 0.9 Å off the site of the Si that it replaces, so it isn't a plain substitution.", "r²SCAN": -39.0, "HSE06": -41.0}, {"member": "a charge of −1", "note": "It's rough in r²SCAN and HSE06, for a reason that its own record gives. In r²SCAN the guest has moved 0.8 Å off the site of the Si that it replaces, so it isn't a plain substitution.", "r²SCAN": -49.0, "HSE06": -49.0}], "agreement": {"margin": 2.0, "HSE06 against r²SCAN": {"on_each_member's_sign": {"agree": 2, "disagree": 0}, "on_each_pair's_order": {"agree": 1, "disagree": 0}, "mean_difference": -1.0, "mean_absolute_difference_as_percent_of_the_mean_size": 2.3, "mean_absolute_difference_in_changes_between_members_as_percent_of_their_mean_size": 20.0}}}]}